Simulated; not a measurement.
{"material": "amorphous SiO₂/largely crystalline HfO₂ with an oxide layer of 50% La and 50% Nb", "family": "dipole layers between amorphous silica and largely crystalline hafnia", "design": {"dopant": "La", "codopant": "Nb", "share": 50}, "added_cations_1e14_per_cm2": {"La": 3.63, "Nb": 3.63}, "method": "Learned potentials made this structure. NEP89 quenched the two films, and PET-MAD relaxed them, and then, with every mass set to 25 u, melted the middle of the stack at 5000 K, held it at 3200 K for 4.5 ps, cooled it to 1400 K in 9 ps and then to 100 K, and relaxed it. r²SCAN at 500 eV (PAW, Γ point, dipole correction) then relaxed it for up to 12 steps, towards 0.12 eV/Å. Atoms tagged 0 stayed where the potentials put them, and those tagged 2 moved as one body. The undoped stacks' and crystalline oxides' values were calculated beforehand in the DFT code, with the same PAW files. A threshold shift is the vacuum step of a blank, which is the same stack with a layer of HfO₂, less this stack's.", "check_against_measurements": "This method missed its check: for six elements, differences between mean shifts were 0.32 V off, where 0.25 was allowed and predicting no change gives 0.44. That supports a large change's direction, and not its size. The other quantities are unchecked. No measured shift was compared for Nb.", "limits": "There is no silicon channel, gate metal or fixed charge, and the layer was put at the interface by hand. The potentials have no explicit long-range electrostatics. PET-MAD's energies favour large dipoles more than r²SCAN's do, so it probably exaggerates differences between layers. The slab's free faces can set its gap. The melt's height is fixed by an assumed volume for each oxide, which the added thickness mostly repeats.", "note": "This is one small glass. Its step scatters from glass to glass by 0.6 to 1.2 V, depending on the layer, so only the mean of many is a prediction. A state's shares are as the DFT code divides it among the atoms, and another division would give other shares.", "zero_of_the_shifts": "The blank only adds HfO₂ to HfO₂, which should shift nothing, yet its vacuum step lies 0.26 ± 0.05 V from that of the stack with no layer, for an unknown cause. So the zero of these shifts is unsure by about that much, and those from the blank were mostly more negative than the measured ones.", "threshold_shift_of_all_cells_V": {"mean": -0.347, "standard_error": 0.067, "cells": 127, "mean_from_the_stack_with_no_layer": -0.077}, "r2SCAN": {"vacuum_step_hafnia_less_silica_eV": -0.872, "slab_gap_eV": 3.24, "highest_filled_state_shares": {"Si": 0.0, "O": 0.95, "Hf": 0.05, "La": 0.0, "Nb": 0.0}, "lowest_empty_state_shares": {"Si": 0.0, "O": 0.34, "Hf": 0.05, "La": 0.02, "Nb": 0.59}, "threshold_shift_V": -0.656, "largest_force_left_eV_per_angstrom": 0.106, "dopants": {"La": {"effective_coordination_number": 5.8, "oxygen_bond_angstrom": 2.461, "share_of_its_oxygens_on_Si": 0.27, "share_of_its_oxygens_on_Hf": 0.64}, "Nb": {"effective_coordination_number": 5.19, "oxygen_bond_angstrom": 1.967, "share_of_its_oxygens_on_Si": 0.19, "share_of_its_oxygens_on_Hf": 0.67}}, "Si_O_Si_bridges": 43, "oxygens_on_one_Si": 10, "O_O_bonds": 0}, "structure_from_the_learned_potentials": {"cell_angstrom": [10.5, 10.5, 30.0], "elements": "Si O O O O O O O O O Si O Si O O Si Si Si O O O O Si O O O O O Si O O Si O O O Si Si O O O O O O O O Si O Si O O Si Si Si O Si Si Si Si O O Si O O Si O O O Si O O Si O O O Hf Hf Hf O O Hf Hf O O O O Hf O O O Hf O O Hf O O O Hf O O Hf Hf Hf O Hf O O O O Hf O Hf O O O Hf Hf O O O O Hf O Hf O Hf O O O O Hf O O O O O O O Hf O O O O Hf Hf La O La O O O La O Nb Nb O O O La O O O O O O Nb O Nb O", "tags": "101111111000101100001001001001001111110001001000101111111000110011000111211211111111222211121212121221211221222221112122212122121222112111211222111111111111111111111111", "positions_angstrom": [[6.578, 4.808, 12.028], [1.604, 3.578, 8.782], [8.79, 1.71, 9.89], [4.482, 4.012, 15.556], [7.227, 6.272, 12.311], [7.854, 9.75, 10.034], [7.005, 1.076, 11.745], [5.391, 5.052, 10.92], [5.138, 10.155, 10.806], [5.848, 6.997, 9.145], [1.526, 3.075, 7.249], [8.261, 9.441, 5.518], [8.149, 2.151, 11.328], [1.726, 1.472, 7.184], [9.273, 7.85, 12.097], [9.88, 7.535, 10.639], [8.939, 3.014, 6.164], [4.393, 4.19, 7.191], [9.164, 0.213, 7.641], [5.529, 4.785, 6.133], [3.363, 1.58, 9.805], [5.599, 0.946, 6.347], [9.341, 0.075, 6.024], [6.627, 2.971, 16.909], [7.541, 5.536, 7.703], [2.897, 3.779, 6.586], [8.362, 5.013, 16.471], [0.413, 10.182, 5.762], [8.28, 0.438, 8.962], [8.287, 3.195, 14.625], [4.138, 5.215, 8.424], [7.196, 8.347, 6.15], [0.711, 6.605, 10.876], [6.855, 8.912, 12.297], [0.87, 0.929, 9.633], [9.615, 2.485, 13.938], [1.206, 9.834, 9.547], [5.996, 4.395, 13.502], [1.435, 9.415, 8.002], [3.192, 10.084, 6.114], [8.231, 4.339, 5.461], [9.301, 2.022, 12.431], [5.116, 2.912, 7.887], [6.744, 0.899, 8.677], [8.658, 6.884, 9.723], [7.1, 5.345, 6.143], [7.702, 2.66, 7.188], [7.386, 6.855, 8.646], [2.647, 9.623, 10.271], [7.171, 6.848, 5.463], [1.842, 2.237, 9.837], [4.684, 5.962, 9.752], [1.76, 3.495, 12.677], [7.554, 3.673, 11.389], [3.936, 0.02, 9.811], [7.836, 7.709, 12.818], [6.71, 10.077, 11.19], [1.708, 10.411, 6.745], [7.702, 8.119, 7.68], [9.097, 1.572, 5.373], [9.605, 4.405, 17.278], [0.476, 3.407, 13.689], [4.488, 10.1, 8.343], [6.295, 1.896, 7.485], [10.483, 8.94, 10.062], [3.348, 6.567, 10.425], [5.653, 8.899, 6.168], [4.717, 10.113, 6.734], [10.487, 3.394, 6.675], [3.109, 2.772, 13.288], [2.186, 6.495, 11.595], [2.245, 5.008, 12.374], [4.746, 5.954, 24.627], [1.199, 5.638, 20.829], [5.226, 6.006, 19.49], [6.185, 9.458, 23.101], [10.47, 2.47, 19.311], [3.756, 2.395, 20.22], [8.95, 9.586, 20.619], [7.663, 0.832, 20.509], [5.388, 9.339, 18.839], [6.539, 9.58, 16.844], [6.36, 0.841, 18.85], [3.956, 5.682, 20.899], [2.305, 5.956, 24.576], [0.935, 2.457, 23.095], [9.997, 9.456, 24.627], [5.07, 0.707, 22.809], [6.578, 6.058, 21.026], [5.32, 2.664, 18.849], [9.953, 2.82, 17.168], [10.319, 7.707, 22.813], [4.905, 9.893, 15.584], [5.072, 7.706, 22.814], [3.938, 10.068, 19.941], [10.321, 4.207, 22.811], [2.858, 4.047, 17.132], [2.305, 2.457, 24.569], [9.049, 6.051, 20.726], [8.851, 4.205, 24.204], [6.188, 2.456, 23.105], [7.895, 4.302, 20.582], [9.997, 5.956, 24.627], [7.892, 7.767, 20.552], [3.189, 0.435, 15.027], [5.071, 4.205, 22.813], [2.346, 0.704, 22.613], [1.573, 3.833, 18.747], [0.936, 5.957, 23.101], [2.305, 9.46, 24.574], [3.598, 4.204, 24.201], [7.556, 2.459, 24.583], [7.599, 4.202, 22.62], [4.219, 7.552, 18.67], [2.708, 4.208, 20.531], [0.093, 6.186, 19.324], [7.598, 0.712, 22.62], [1.218, 2.466, 20.946], [7.598, 7.706, 22.619], [4.746, 9.456, 24.625], [3.599, 0.705, 24.199], [8.986, 2.554, 20.712], [6.185, 5.955, 23.103], [9.375, 4.379, 18.961], [3.6, 7.705, 24.202], [7.555, 9.46, 24.574], [6.693, 7.61, 18.907], [2.348, 4.208, 22.615], [6.462, 9.463, 20.811], [8.85, 7.706, 24.203], [9.999, 2.455, 24.624], [10.319, 0.706, 22.809], [9.891, 9.731, 17.274], [4.086, 4.496, 18.679], [4.746, 2.454, 24.627], [8.011, 7.8, 14.404], [0.206, 5.596, 17.291], [2.504, 0.698, 20.488], [7.556, 5.957, 24.576], [1.016, 9.735, 20.755], [9.354, 7.814, 18.982], [2.348, 7.706, 22.619], [0.936, 9.456, 23.099], [8.851, 0.706, 24.204], [7.945, 7.51, 16.565], [6.19, 5.921, 15.863], [8.054, 1.081, 16.609], [2.126, 2.757, 15.787], [4.007, 2.255, 17.369], [1.788, 8.673, 16.055], [1.197, 0.505, 16.227], [9.117, 0.862, 18.956], [3.877, 2.238, 14.93], [2.66, 7.816, 17.369], [1.319, 7.858, 18.697], [2.649, 7.405, 12.812], [3.893, 9.51, 17.281], [4.073, 6.274, 14.209], [5.574, 1.293, 14.973], [1.443, 2.796, 11.279], [6.536, 4.37, 19.109], [9.861, 1.19, 14.897], [6.454, 2.492, 20.915], [1.183, 0.79, 18.77], [10.278, 9.621, 19.188], [4.883, 8.241, 14.685], [6.707, 4.204, 15.47], [2.941, 6.098, 16.55]]}, "structure_after_r2SCAN": {"cell_angstrom": [10.5, 10.5, 30.0], "elements": "Si O O O O O O O O O Si O Si O O Si Si Si O O O O Si O O O O O Si O O Si O O O Si Si O O O O O O O O Si O Si O O Si Si Si O Si Si Si Si O O Si O O Si O O O Si O O Si O O O Hf Hf Hf O O Hf Hf O O O O Hf O O O Hf O O Hf O O O Hf O O Hf Hf Hf O Hf O O O O Hf O Hf O O O Hf Hf O O O O Hf O Hf O Hf O O O O Hf O O O O O O O Hf O O O O Hf Hf La O La O O O La O Nb Nb O O O La O O O O O O Nb O Nb O", "tags": "101111111000101100001001001001001111110001001000101111111000110011000111211211111111222211121212121221211221222221112122212122121222112111211222111111111111111111111111", "positions_angstrom": [[6.604, 4.854, 11.973], [1.604, 3.578, 8.782], [8.802, 1.726, 9.853], [4.556, 4.228, 15.462], [7.257, 6.319, 12.256], [7.862, 9.754, 10.023], [7.042, 1.112, 11.718], [5.385, 5.085, 10.908], [5.155, 10.164, 10.809], [5.848, 6.997, 9.145], [1.526, 3.075, 7.249], [8.261, 9.441, 5.518], [8.172, 2.2, 11.283], [1.726, 1.472, 7.184], [9.329, 7.866, 12.04], [9.894, 7.559, 10.572], [8.939, 3.014, 6.164], [4.393, 4.19, 7.191], [9.164, 0.213, 7.641], [5.529, 4.785, 6.133], [3.382, 1.587, 9.81], [5.599, 0.946, 6.347], [9.341, 0.075, 6.024], [6.681, 3.193, 16.809], [7.541, 5.536, 7.703], [2.897, 3.779, 6.586], [8.432, 5.21, 16.339], [0.413, 10.182, 5.762], [8.28, 0.438, 8.962], [8.352, 3.368, 14.533], [4.138, 5.215, 8.424], [7.196, 8.347, 6.15], [0.73, 6.636, 10.75], [6.908, 8.95, 12.282], [0.885, 0.951, 9.642], [9.658, 2.633, 13.862], [1.216, 9.859, 9.542], [6.032, 4.446, 13.44], [1.435, 9.415, 8.002], [3.192, 10.084, 6.114], [8.231, 4.339, 5.461], [9.34, 2.127, 12.368], [5.116, 2.912, 7.887], [6.744, 0.899, 8.677], [8.665, 6.887, 9.695], [7.1, 5.345, 6.143], [7.702, 2.66, 7.188], [7.386, 6.855, 8.646], [2.654, 9.633, 10.264], [7.171, 6.848, 5.463], [1.865, 2.251, 9.84], [4.684, 5.981, 9.732], [1.818, 3.594, 12.628], [7.563, 3.719, 11.309], [3.949, 0.026, 9.815], [7.897, 7.743, 12.766], [6.731, 10.109, 11.179], [1.708, 10.411, 6.745], [7.702, 8.119, 7.68], [9.097, 1.572, 5.373], [9.697, 4.635, 17.133], [0.53, 3.525, 13.631], [4.488, 10.1, 8.343], [6.295, 1.896, 7.485], [10.471, 8.982, 10.027], [3.37, 6.634, 10.384], [5.653, 8.899, 6.168], [4.717, 10.113, 6.734], [10.487, 3.394, 6.675], [3.2, 2.93, 13.214], [2.178, 6.576, 11.516], [2.257, 5.109, 12.299], [4.846, 6.214, 24.47], [1.297, 5.901, 20.677], [5.304, 6.241, 19.345], [6.284, 9.717, 22.944], [10.555, 2.713, 19.162], [3.836, 2.648, 20.094], [9.039, 9.828, 20.485], [7.754, 1.072, 20.354], [5.48, 9.572, 18.674], [6.627, 9.771, 16.692], [6.472, 1.079, 18.683], [4.054, 5.923, 20.76], [2.404, 6.216, 24.419], [1.034, 2.716, 22.938], [10.096, 9.716, 24.47], [5.17, 0.967, 22.652], [6.67, 6.313, 20.869], [5.404, 2.893, 18.737], [10.051, 3.053, 17.031], [10.419, 7.966, 22.656], [4.982, 10.067, 15.434], [5.171, 7.965, 22.657], [4.03, 10.36, 19.737], [10.42, 4.467, 22.654], [2.94, 4.262, 17.008], [2.404, 2.716, 24.412], [9.145, 6.291, 20.579], [8.95, 4.464, 24.047], [6.287, 2.716, 22.949], [7.988, 4.552, 20.429], [10.096, 6.215, 24.47], [7.976, 8.006, 20.403], [3.292, 0.635, 14.89], [5.17, 4.465, 22.656], [2.446, 0.964, 22.457], [1.643, 4.104, 18.61], [1.035, 6.217, 22.944], [2.404, 9.72, 24.417], [3.698, 4.463, 24.044], [7.655, 2.718, 24.426], [7.698, 4.461, 22.463], [4.293, 7.785, 18.531], [2.795, 4.462, 20.385], [0.181, 6.426, 19.182], [7.698, 0.971, 22.463], [1.301, 2.715, 20.791], [7.697, 7.966, 22.462], [4.845, 9.715, 24.468], [3.698, 0.964, 24.042], [9.071, 2.804, 20.561], [6.284, 6.214, 22.946], [9.455, 4.623, 18.809], [3.699, 7.964, 24.046], [7.655, 9.719, 24.417], [6.78, 7.842, 18.751], [2.448, 4.467, 22.458], [6.547, 9.708, 20.646], [8.949, 7.965, 24.046], [10.098, 2.714, 24.467], [10.419, 0.965, 22.652], [9.978, 9.939, 17.148], [4.177, 4.724, 18.535], [4.845, 2.713, 24.471], [8.14, 7.865, 14.332], [0.254, 5.865, 17.135], [2.589, 0.952, 20.33], [7.655, 6.217, 24.419], [1.117, 9.973, 20.611], [9.437, 8.051, 18.858], [2.447, 7.965, 22.462], [1.035, 9.716, 22.942], [8.95, 0.965, 24.047], [8.069, 7.708, 16.496], [6.262, 6.14, 15.744], [8.085, 1.288, 16.481], [2.223, 2.958, 15.68], [4.082, 2.453, 17.252], [1.898, 8.869, 15.89], [1.276, 0.7, 16.08], [9.213, 1.094, 18.825], [3.998, 2.431, 14.866], [2.743, 8.032, 17.227], [1.399, 8.114, 18.553], [2.587, 7.527, 12.716], [3.978, 9.718, 17.123], [4.079, 6.464, 14.101], [5.694, 1.482, 14.907], [1.474, 2.838, 11.268], [6.62, 4.606, 18.974], [9.894, 1.336, 14.813], [6.539, 2.73, 20.758], [1.276, 1.031, 18.62], [10.368, 9.861, 19.058], [4.952, 8.423, 14.526], [6.774, 4.419, 15.38], [3.01, 6.303, 16.416]]}, "run_times": ["melt and quench of 2 cells with the learned potential PET-MAD, 64 runs (168 atoms): 2,417 to 5,120 s each on 4 vCPUs (AMD EPYC, Intel Xeon).", "r²SCAN relaxation, 127 runs (168 atoms): 125 to 1,059 s each on 16 vCPUs (AMD EPYC, Intel Xeon).", "HSE06 single point, 4 runs (168 atoms): 414 to 1,059 s each on 16 vCPUs (AMD EPYC, Intel Xeon)."]}